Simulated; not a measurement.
{"film": "amorphous Ga–Zn oxide (Ga:Zn = 1:1)", "defect": "one added H", "method": "Plane-wave PAW DFT in VASP 6.6.1, with the potentials In_d, Ga_d_GW, Zn, O and H, at 450 eV, in a periodic amorphous cell of about 72 metal atoms, made self-consistent at the one k-point (¼, ¼, ¼). Each run begins with a rough one in PBEsol, which in a charged cell gives a BRMIX warning, as it starts from neutral atoms. Every run is a single point at a structure that r²SCAN relaxed in our DFT code, in a cell that a learned potential had quenched. A defect's structure is a minimum from a search about one site. It needn't be the lowest there, nor its charge the stable one. The cell has one defect for about 100 O, and a uniform background cancels any charge. Its O are matched to the perfect film's by the least movement, which also names any vacant site, and a distance from the defect is from the nearest of that site and its H. r²SCAN and LAK are meta-GGAs, and HSE06 is a screened hybrid. A quadrupole coupling, as NMR sees it, is C_Q = eQV_zz/h, where V_zz is the largest principal value in size of the electric field gradient at the nucleus, with the atoms at rest and no spin. η is that tensor's asymmetry, from 0 to 1, and near 1 the sign of C_Q means little. Q is 2.85783 for ²H, −25.58 for ¹⁷O, 772 for ¹¹⁵In, 107 for ⁷¹Ga and 122 for ⁶⁷Zn, in mb (Pyykkö, Mol. Phys. 116, 1328, 2018), the last good to 8%. The cores are frozen, so their polarisation is left out. The atoms described are any H, any hydroxyl's O, the nearest metal to any H on metal and, where electrons are trapped, the nearby metal or pair of metals whose spheres gain most s electrons in r²SCAN. Beside an H, those must also match the metals that hold the electrons in our DFT code. If that leaves no O or no metal, the most changed one is added, which is that within 4 Å whose 1s level the defect moves most, up or down. In, Ga and Zn count as bonded to O within 2.65, 2.35 and 2.5 Å, and to H within 2.45, 2.2 and 2.25, and H to O within 1.3.", "film's_making": "The film is modelled by 8 cubic, periodic and stoichiometric cells of 162 atoms, with no surface and no hydrogen of their own. A learned potential cooled each from a melt, at 10 K/ps from 1,900 to 700 K, at no pressure. r²SCAN relaxed the cells to zero pressure, though a cube keeps a shear stress of about 1 GPa, and aged them: it put a vacancy (neutral, and +2) or a proton at each O, or a hydride beside each metal atom, relaxed, undid that and relaxed again, and kept any form that was over 0.04 eV lower with no O–O or metal–metal bond. A wider search can still find lower ones. A sputtered or ALD film isn't made so, and its structure may differ.", "known_errors": "Against PySCF's r²SCAN with all electrons in 11 small molecules, the gradients at In, Ga and Zn were on average 10 to 12% too small with the usual potentials, and 2 to 4% with semicore ones, which free the next s and p shells. With either they were about 4% too small at O, and 3% too large at H. In four cells of amorphous InGaZnO₄, semicore potentials raised In's by 10%, Ga's by 9% and Zn's by 4%. No value here is corrected for that. In five defects' cells with the usual potentials, a cutoff of 600 eV or four k-points moved an element's in r²SCAN by under 1% on average. No larger cell was tried, and no second code has repeated a film.", "lab_check": "Against seven measured couplings of Zn, Ga and O in crystalline oxides and hydroxides, r²SCAN's median miss was 20%, which misses our bar of 15%, LAK's 20% and HSE06's 18%. r²SCAN's were 20 to 26% too small at three Ga, 43% at the one Zn, and up to 17% too large at three O. With semicore potentials, which we tried afterwards, its median miss was 18%. We found none at In or H, or in a film.", "series": "Quadrupole couplings: added H atoms in amorphous Ga–Zn oxide (Ga:Zn = 1:1)", "cell": {"name": "cell 5, site 85", "atoms_with_no_defect": "Ga36 Zn36 O90", "side_Å": 12.7, "film's_density_g/cm³": 5.17}, "charge": "−1", "hydrogen_is": "a hydroxyl", "atoms_within_4_Å_of_the_defect_or_described_below,_by_their_numbers_in_this_cell,_xyz_in_Å": "H 162: 0.00 0.00 0.00; O 128: -0.90 0.34 0.25; O 85: 1.43 -0.68 -0.04; Ga 34: -1.68 1.14 -1.20; Zn 45: -1.29 -0.15 2.10; Zn 58: 1.21 -1.09 1.89; O 146: -0.18 1.74 -2.11; Ga 9: 1.47 -1.95 -1.42; O 72: 0.01 -1.37 -2.49; O 73: -0.71 -2.00 1.97; Ga 28: 2.99 0.26 -0.03; Zn 54: 0.99 2.80 -0.96; O 125: 0.36 0.35 3.10; O 131: 2.56 2.01 -0.31; Zn 64: 0.78 0.26 -3.17; O 118: 0.32 -3.26 -0.43; Ga 7: -1.33 -3.12 0.54; O 83: -2.36 -2.37 -1.10; O 87: 2.43 -0.72 -2.58; O 104: 3.20 -0.03 1.81; O 78: -3.03 0.34 -2.07; O 109: -2.83 2.45 -0.46; Ga 16: -1.69 -1.98 -2.80; O 122: -1.28 2.97 2.12; O 156: -3.00 0.48 2.51; Zn 55: -1.80 -5.43 0.61", "about_this_form": ["Its H is bonded as at charge +1, and metals nearby trap the two further electrons. Except in Ga-rich films with no In, such forms nearly always lie over their site's form at +1 in HSE06, even with the Fermi level at the conduction edge."], "nuclei": [{"nucleus": "²H of atom 162", "is": "a hydroxyl's H", "neighbours_(and_how_many_O_each_metal_has)": "nearest O at 0.996 and 1.59 Å; its O has Ga at 1.83 Å (4 O), Zn at 1.95 Å (4 O)", "C_Q_MHz": {"r²SCAN": 0.196, "LAK": 0.193, "HSE06": 0.196}, "η": {"r²SCAN": 0.15, "LAK": 0.15, "HSE06": 0.15}}, {"nucleus": "¹⁷O of atom 128", "is": "a hydroxyl's O", "neighbours_(and_how_many_O_each_metal_has)": "Ga at 1.83 Å (4 O), Zn at 1.95 Å (4 O); H at 0.996 Å", "from_the_defect_Å": 1.0, "in_the_perfect_film": "Ga at 1.80 Å (4 O), Ga at 1.84 Å (4 O), Zn at 1.96 Å (4 O)", "moved_from_there_Å": 0.93, "in_the_perfect_film_in_r²SCAN": {"C_Q_MHz": 4.92, "η": 0.62}, "C_Q_MHz": {"r²SCAN": 6.38, "LAK": 6.08, "HSE06": 6.58}, "η": {"r²SCAN": 0.48, "LAK": 0.6, "HSE06": 0.46}}, {"nucleus": "⁷¹Ga of atom 7", "is": "a metal with a share of the trapped electrons", "neighbours": "O at 1.92, 1.92 and 2.07 Å; nearest metal Zn at 2.36 Å", "from_the_defect_Å": 3.43, "in_the_perfect_film": "O at 1.84, 1.85, 1.88 and 1.89 Å; nearest metal Zn at 2.83 Å", "moved_from_there_Å": 0.92, "s_electrons_gained_in_r²SCAN": 0.19, "in_the_perfect_film_in_r²SCAN": {"C_Q_MHz": 35.3, "η": 0.17}, "C_Q_MHz": {"r²SCAN": -25.4, "LAK": -26.8, "HSE06": -26.7}, "η": {"r²SCAN": 0.84, "LAK": 0.8, "HSE06": 0.81}}, {"nucleus": "⁶⁷Zn of atom 55", "is": "a metal with a share of the trapped electrons", "neighbours": "O at 1.94, 1.94 and 2.03 Å; nearest metal Ga at 2.36 Å", "from_the_defect_Å": 5.75, "in_the_perfect_film": "O at 1.88, 1.91, 1.93 and 2.13 Å; nearest metal Ga at 2.76 Å", "moved_from_there_Å": 0.82, "s_electrons_gained_in_r²SCAN": 0.06, "in_the_perfect_film_in_r²SCAN": {"C_Q_MHz": 30.8, "η": 0.72}, "C_Q_MHz": {"r²SCAN": 15.9, "LAK": 16.0, "HSE06": 16.0}, "η": {"r²SCAN": 0.51, "LAK": 0.56, "HSE06": 0.59}}], "other_atoms_within_4_Å": {"columns": "the atom (and its neighbours), its distance from the defect in Å, C_Q in MHz in the perfect film in r²SCAN, the same here in r²SCAN, LAK and HSE06, and η here in r²SCAN", "rows": ["O 85 (Ga2Zn) 1.59 4.81 3.48 3.28 3.64 0.44", "Ga 34 (4 O) 2.36 15.8 -19.7 -19.6 -20.5 0.56", "Zn 45 (4 O) 2.47 26.8 -20.6 -20.9 -21.6 0.26", "Zn 58 (5 O) 2.49 20.1 13.7 14.0 13.9 0.94", "O 146 (Ga2Zn2, was GaZn2) 2.74 4.70 -3.05 -2.93 -3.19 0.81", "Ga 9 (5 O) 2.83 -17.2 -15.0 -15.1 -15.8 0.56", "O 72 (Ga2Zn) 2.84 5.06 5.07 4.66 5.26 0.32", "O 73 (GaZn3) 2.90 -3.76 -2.28 -2.20 -2.33 0.91", "Ga 28 (4 O) 3.00 -17.8 -14.0 -14.0 -14.7 0.85", "Zn 54 (4 O) 3.12 30.3 26.2 26.7 26.9 0.71", "O 125 (GaZn3) 3.14 3.78 4.10 3.80 4.28 0.26", "O 131 (GaZn2) 3.27 -3.87 -4.16 -3.92 -4.32 0.92", "Zn 64 (4 O) 3.28 32.4 33.2 33.7 33.8 0.81", "O 118 (Ga3Zn) 3.30 3.16 2.31 -2.23 2.39 0.97", "O 83 (Ga3) 3.52 5.32 5.99 5.67 6.16 0.26", "O 87 (Ga2Zn) 3.61 4.59 4.30 3.98 4.45 0.63", "O 104 (Ga2Zn2) 3.68 3.59 -3.55 -3.40 -3.69 0.96", "O 78 (GaZn2, was Ga2Zn) 3.69 4.33 -3.36 -3.19 -3.47 0.37", "O 109 (GaZn3) 3.77 1.24 -1.68 -1.64 -1.73 0.84", "Ga 16 (4 O, was 5 O) 3.83 -15.0 16.3 16.6 16.9 0.91", "O 122 (GaZn2) 3.87 4.96 5.37 4.91 5.57 0.38", "O 156 (GaZn3) 3.94 -1.15 -1.71 -1.69 -1.79 0.26"]}, "run_times": ["r²SCAN ground state, with core levels and field gradients, in VASP, 2 runs (162 to 163 atoms): 571 to 818 s each on 16 vCPUs (AMD EPYC).", "LAK ground state, with core levels and field gradients, in VASP (163 atoms): 644 s on 16 vCPUs (AMD EPYC).", "HSE06 ground state, with core levels and field gradients, in VASP (163 atoms): 2,716 s on 16 vCPUs (Intel Xeon)."]}